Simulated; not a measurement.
{"material": "amorphous SiO₂/largely crystalline HfO₂ with an oxide layer of 75% Gd and 25% Mg", "family": "dipole layers between amorphous silica and largely crystalline hafnia", "design": {"dopant": "Gd", "codopant": "Mg", "share": 25}, "added_cations_1e14_per_cm2": {"Gd": 5.44, "Mg": 1.81}, "method": "Learned potentials made this structure. NEP89 quenched the two films, and PET-MAD relaxed them, and then, with every mass set to 25 u, melted the middle of the stack at 5000 K, held it at 3200 K for 4.5 ps, cooled it to 1400 K in 9 ps and then to 100 K, and relaxed it. r²SCAN in VASP at 420 eV (PAW, Γ point, dipole correction) then relaxed it for up to 12 steps, towards 0.12 eV/Å. Atoms tagged 0 stayed where the potentials put them, and those tagged 2 moved as one body. A threshold shift is the vacuum step of a blank, which is the same stack with a layer of HfO₂, less this stack's. The learned potential is poor for open 4f shells, so it melted Y in place of Gd, and only the DFT relaxation tells the two apart. There Gd is trivalent, with its 4f electrons held in the core, so their levels are left out of the gap. Our DFT code has no PAW file of Eu, Gd or Yb with 4f in the core, so VASP calculated these cells. The undoped ones are our DFT code's.", "check_against_measurements": "This method missed its check: for six elements, differences between mean shifts were 0.32 V off, where 0.25 was allowed and predicting no change gives 0.44. That supports a large change's direction, and not its size. The other quantities are unchecked. Measured with Gd alone, in other stacks: about −0.35 V from a cap of unknown dose, though +0.11 V without the gate's silicon overlayer (Caraveo-Frescas et al., Applied Physics Letters, 2012).", "limits": "There is no silicon channel, gate metal or fixed charge, and the layer was put at the interface by hand. The potentials have no explicit long-range electrostatics. PET-MAD's energies favour large dipoles more than r²SCAN's do, so it probably exaggerates differences between layers. The slab's free faces can set its gap. The melt's height is fixed by an assumed volume for each oxide, which the added thickness mostly repeats.", "note": "This is one small glass. Its step scatters from glass to glass by 0.6 to 1.2 V, depending on the layer, so only the mean of many is a prediction. A state's shares are of its weight inside VASP's PAW spheres, and another division would give other shares.", "zero_of_the_shifts": "The blank only adds HfO₂ to HfO₂, which should shift nothing, yet its vacuum step lies 0.26 ± 0.05 V from that of the stack with no layer, for an unknown cause. So the zero of these shifts is unsure by about that much, and those from the blank were mostly more negative than the measured ones.", "threshold_shift_of_all_cells_V": {"mean": -0.456, "standard_error": 0.075, "cells": 126, "mean_from_the_stack_with_no_layer": -0.186}, "r2SCAN": {"vacuum_step_hafnia_less_silica_eV": -2.381, "slab_gap_eV": 3.422, "highest_filled_state_shares": {"O": 0.99, "Si": 0.01, "Hf": 0.0, "Gd": 0.0, "Mg": 0.0}, "lowest_empty_state_shares": {"O": 0.16, "Si": 0.0, "Hf": 0.83, "Gd": 0.01, "Mg": 0.0}, "threshold_shift_V": 0.476, "largest_force_left_eV_per_angstrom": 0.109, "dopants": {"Gd": {"effective_coordination_number": 5.36, "oxygen_bond_angstrom": 2.297, "share_of_its_oxygens_on_Si": 0.44, "share_of_its_oxygens_on_Hf": 0.72}, "Mg": {"effective_coordination_number": 3.81, "oxygen_bond_angstrom": 1.995, "share_of_its_oxygens_on_Si": 0.57, "share_of_its_oxygens_on_Hf": 0.43}}, "Si_O_Si_bridges": 41, "oxygens_on_one_Si": 14, "O_O_bonds": 0}, "structure_from_the_learned_potentials": {"cell_angstrom": [10.5, 10.5, 29.0], "elements": "O O O O O Si O Si O O O O Si O Si O Si O Si O O O O Si O Si Si Si O Si O O O Si O Si Si O Si Si O O Si O O Si O Si O O O O O O O Si Si O O O O Si O O O O O O Si O O Si O Hf O O O O Hf Hf O O Hf O O Hf O O Hf O Hf O O O O O Hf O Hf O O O O O O O Hf O O O Hf Hf Hf O O Hf O Hf Hf O O O Hf Hf Hf O O O O O O Hf Hf Hf O O Hf O O O O O O Hf O O O O O O Gd Mg Gd Mg O Gd O Gd Gd O O Gd O", "tags": "0001011101010110011000000001011011100000001011011100110001011111101111011222212112112211212122221211222212212112211212122211112221121112111112121111111111111111111", "positions_angstrom": [[1.98, 3.914, 7.957], [7.871, 2.614, 8.075], [5.545, 5.747, 6.579], [4.627, 7.944, 10.214], [4.013, 0.08, 5.999], [9.885, 0.862, 11.226], [2.398, 7.177, 11.349], [2.194, 5.534, 11.061], [9.98, 6.447, 5.198], [8.013, 4.312, 12.526], [4.756, 4.007, 8.347], [1.995, 0.84, 13.122], [0.583, 4.335, 8.687], [6.851, 9.229, 10.321], [3.409, 8.439, 11.139], [0.914, 9.46, 8.937], [7.845, 2.907, 6.46], [1.907, 4.654, 12.355], [1.873, 0.112, 9.54], [8.814, 4.104, 5.939], [8.344, 1.584, 5.625], [6.611, 7.559, 8.256], [1.002, 4.284, 5.544], [5.262, 9.753, 6.615], [1.362, 9.98, 6.423], [8.335, 0.04, 6.147], [10.143, 5.045, 6.038], [8.313, 2.746, 13.062], [5.351, 8.254, 5.992], [5.453, 2.509, 12.335], [8.468, 2.854, 14.638], [2.798, 0.661, 8.251], [8.192, 6.596, 11.609], [3.43, 0.205, 13.251], [3.066, 3.292, 14.786], [9.176, 7.733, 5.836], [5.084, 4.227, 6.777], [10.095, 8.07, 7.133], [2.203, 3.553, 6.369], [0.196, 9.522, 7.488], [6.27, 3.27, 6.209], [4.989, 9.603, 8.202], [4.577, 3.795, 14.886], [9.394, 0.018, 7.402], [8.705, 1.482, 10.266], [4.913, 4.318, 9.948], [2.123, 1.965, 6.064], [0.171, 6.571, 15.67], [6.99, 1.992, 12.512], [3.586, 5.096, 10.356], [6.756, 10.362, 6.486], [8.835, 9.25, 5.218], [9.351, 7.531, 15.557], [4.573, 1.218, 12.704], [10.26, 2.956, 8.86], [2.582, 0.539, 6.652], [6.294, 7.138, 6.709], [2.83, 9.831, 10.557], [7.734, 7.048, 6.028], [5.199, 3.796, 13.359], [8.504, 4.24, 10.047], [7.7, 5.165, 11.085], [6.195, 5.201, 10.479], [9.26, 4.758, 19.62], [0.863, 1.048, 10.46], [10.331, 5.324, 7.64], [9.749, 2.104, 12.458], [0.976, 5.209, 9.997], [8.765, 2.795, 9.363], [5.09, 2.936, 10.815], [3.7, 4.014, 5.961], [5.829, 8.634, 9.28], [6.998, 3.359, 18.69], [1.745, 7.2, 22.275], [5.243, 0.517, 23.802], [10.495, 0.831, 21.976], [5.242, 3.324, 23.74], [10.326, 5.447, 14.55], [8.746, 1.95, 22.27], [5.596, 6.597, 16.664], [1.901, 2.112, 20.147], [1.743, 0.518, 23.798], [3.365, 8.057, 19.598], [4.88, 7.821, 15.329], [5.246, 8.577, 23.748], [5.246, 7.201, 22.279], [1.784, 6.972, 20.141], [9.549, 2.88, 17.595], [3.496, 9.866, 23.374], [1.557, 4.436, 19.029], [10.497, 9.868, 23.372], [8.773, 1.962, 20.205], [3.494, 0.832, 21.982], [8.745, 5.765, 23.8], [5.24, 5.764, 23.802], [6.999, 8.609, 21.797], [5.292, 0.784, 16.208], [10.495, 6.084, 21.98], [10.464, 1.307, 16.567], [2.217, 9.668, 19.527], [1.743, 5.764, 23.796], [3.494, 6.084, 21.98], [1.741, 3.324, 23.735], [6.994, 6.085, 21.987], [6.774, 6.208, 18.468], [3.488, 3.354, 21.785], [10.492, 4.613, 23.365], [4.988, 4.801, 19.93], [10.494, 8.604, 21.794], [4.163, 10.351, 17.613], [0.085, 6.302, 19.096], [3.491, 4.614, 23.366], [5.244, 1.95, 22.273], [5.111, 1.917, 20.108], [6.458, 10.275, 15.035], [6.996, 9.867, 23.378], [3.818, 7.37, 17.784], [1.744, 1.949, 22.266], [6.964, 1.416, 19.375], [1.748, 8.575, 23.744], [8.743, 3.326, 23.739], [10.49, 3.355, 21.782], [2.5, 0.797, 18.41], [7.995, 9.064, 15.612], [10.402, 3.023, 19.465], [10.426, 8.127, 18.416], [6.993, 3.358, 21.787], [6.995, 0.835, 21.989], [8.746, 8.576, 23.752], [6.936, 8.372, 17.222], [7.046, 5.498, 15.7], [6.993, 4.615, 23.371], [7.02, 4.867, 19.878], [3.506, 3.54, 19.712], [6.823, 1.165, 17.426], [8.75, 0.518, 23.799], [7.12, 8.164, 19.295], [3.278, 2.686, 17.869], [5.31, 7.789, 20.139], [9.231, 0.03, 15.816], [5.543, 2.726, 15.675], [3.503, 8.608, 21.792], [3.866, 10.388, 14.802], [8.746, 7.204, 22.28], [8.705, 7.259, 20.153], [3.881, 9.135, 12.635], [1.585, 7.296, 15.498], [0.802, 2.789, 15.597], [0.334, 1.018, 18.607], [0.303, 5.748, 17.122], [10.206, 9.691, 19.751], [8.108, 8.641, 11.623], [8.328, 6.135, 13.956], [5.534, 8.926, 13.885], [9.529, 9.939, 11.774], [1.327, 2.92, 13.446], [7.9, 10.014, 19.431], [2.973, 8.754, 16.141], [7.621, 3.442, 16.528], [7.454, 8.248, 13.742], [4.366, 5.044, 15.953], [2.073, 4.251, 16.619], [1.69, 0.192, 16.686]]}, "structure_after_r2SCAN": {"cell_angstrom": [10.5, 10.5, 29.0], "elements": "O O O O O Si O Si O O O O Si O Si O Si O Si O O O O Si O Si Si Si O Si O O O Si O Si Si O Si Si O O Si O O Si O Si O O O O O O O Si Si O O O O Si O O O O O O Si O O Si O Hf O O O O Hf Hf O O Hf O O Hf O O Hf O Hf O O O O O Hf O Hf O O O O O O O Hf O O O Hf Hf Hf O O Hf O Hf Hf O O O Hf Hf Hf O O O O O O Hf Hf Hf O O Hf O O O O O O Hf O O O O O O Gd Mg Gd Mg O Gd O Gd Gd O O Gd O", "tags": "0001011101010110011000000001011011100000001011011100110001011111101111011222212112112211212122221211222212212112211212122211112221121112111112121111111111111111111", "positions_angstrom": [[1.98, 3.914, 7.957], [7.871, 2.614, 8.075], [5.545, 5.747, 6.579], [4.556, 7.827, 10.091], [4.013, 0.08, 5.999], [9.892, 0.726, 11.144], [2.362, 7.1, 11.323], [2.174, 5.459, 11.074], [9.98, 6.447, 5.198], [7.952, 4.119, 12.489], [4.756, 4.007, 8.347], [1.964, 0.597, 13.056], [0.583, 4.335, 8.687], [6.759, 9.114, 10.409], [3.387, 8.334, 11.067], [0.914, 9.46, 8.937], [7.845, 2.907, 6.46], [1.89, 4.582, 12.369], [1.9, 0.087, 9.533], [8.814, 4.104, 5.939], [8.344, 1.584, 5.625], [6.611, 7.559, 8.256], [1.002, 4.284, 5.544], [5.262, 9.753, 6.615], [1.362, 9.98, 6.423], [8.335, 0.04, 6.147], [10.143, 5.045, 6.038], [8.27, 2.546, 12.984], [5.351, 8.254, 5.992], [5.443, 2.323, 12.224], [8.456, 2.571, 14.556], [2.798, 0.661, 8.251], [8.202, 6.442, 11.566], [3.426, 0.026, 13.167], [3.087, 3.006, 14.664], [9.176, 7.733, 5.836], [5.084, 4.227, 6.777], [10.095, 8.07, 7.133], [2.203, 3.553, 6.369], [0.196, 9.522, 7.488], [6.27, 3.27, 6.209], [4.989, 9.603, 8.202], [4.587, 3.529, 14.792], [9.394, 0.018, 7.402], [8.738, 1.325, 10.152], [4.885, 4.234, 9.944], [2.123, 1.965, 6.064], [0.126, 6.252, 15.676], [6.971, 1.779, 12.398], [3.562, 4.988, 10.394], [6.756, 10.362, 6.486], [8.835, 9.25, 5.218], [9.374, 7.294, 15.526], [4.521, 1.062, 12.579], [10.26, 2.956, 8.86], [2.582, 0.539, 6.652], [6.294, 7.138, 6.709], [2.845, 9.759, 10.528], [7.734, 7.048, 6.028], [5.22, 3.586, 13.279], [8.481, 4.102, 10.066], [7.666, 5.022, 11.068], [6.157, 5.107, 10.503], [9.251, 4.31, 19.512], [0.899, 1.02, 10.467], [10.331, 5.324, 7.64], [9.708, 1.95, 12.36], [0.95, 5.176, 10.016], [8.783, 2.697, 9.342], [5.078, 2.806, 10.728], [3.7, 4.014, 5.961], [5.79, 8.59, 9.274], [7.058, 2.938, 18.635], [1.749, 6.734, 22.1], [5.246, 0.051, 23.627], [10.498, 0.364, 21.801], [5.245, 2.858, 23.565], [10.294, 5.131, 14.549], [8.749, 1.484, 22.095], [5.591, 6.32, 16.495], [1.934, 1.664, 20.002], [1.746, 0.051, 23.622], [3.36, 7.675, 19.437], [4.917, 7.54, 15.131], [5.25, 8.111, 23.574], [5.25, 6.735, 22.104], [1.797, 6.573, 19.979], [9.578, 2.525, 17.454], [3.499, 9.399, 23.199], [1.56, 4.025, 18.935], [10.5, 9.401, 23.197], [8.84, 1.444, 20.038], [3.498, 0.365, 21.807], [8.749, 5.298, 23.625], [5.244, 5.297, 23.627], [7.002, 8.143, 21.622], [5.281, 0.524, 16.098], [10.498, 5.617, 21.805], [10.512, 1.006, 16.383], [2.225, 9.272, 19.328], [1.747, 5.297, 23.62], [3.498, 5.618, 21.805], [1.745, 2.858, 23.56], [6.998, 5.619, 21.812], [6.753, 5.761, 18.273], [3.492, 2.887, 21.61], [10.496, 4.147, 23.19], [4.995, 4.35, 19.804], [10.498, 8.138, 21.619], [4.185, 10.006, 17.463], [0.015, 5.935, 19.061], [3.494, 4.148, 23.191], [5.247, 1.483, 22.098], [5.123, 1.451, 19.962], [6.452, 10.006, 14.948], [7.0, 9.401, 23.203], [3.843, 7.051, 17.621], [1.747, 1.483, 22.091], [6.97, 0.999, 19.233], [1.752, 8.109, 23.569], [8.747, 2.859, 23.564], [10.493, 2.889, 21.606], [2.525, 0.419, 18.236], [7.984, 8.822, 15.517], [10.409, 2.63, 19.303], [10.296, 7.752, 18.401], [6.996, 2.892, 21.612], [6.998, 0.368, 21.814], [8.75, 8.11, 23.577], [6.92, 7.999, 17.088], [7.012, 5.245, 15.527], [6.996, 4.148, 23.196], [7.009, 4.488, 19.745], [3.47, 3.146, 19.562], [6.831, 0.798, 17.305], [8.753, 0.052, 23.624], [7.113, 7.724, 19.127], [3.283, 2.309, 17.723], [5.311, 7.348, 19.973], [9.256, -0.256, 15.674], [5.552, 2.468, 15.593], [3.507, 8.141, 21.617], [3.88, 10.217, 14.71], [8.75, 6.737, 22.105], [8.611, 6.716, 20.016], [3.9, 8.97, 12.562], [1.615, 6.828, 15.545], [0.823, 2.515, 15.465], [0.389, 0.691, 18.402], [0.176, 5.407, 17.117], [10.169, 9.446, 19.623], [8.149, 8.49, 11.557], [8.353, 5.938, 13.867], [5.593, 8.695, 13.723], [9.575, 9.786, 11.666], [1.313, 2.724, 13.307], [7.85, 9.573, 19.283], [2.988, 8.439, 15.95], [7.639, 3.225, 16.446], [7.532, 8.07, 13.656], [4.349, 4.772, 15.854], [2.071, 4.007, 16.489], [1.705, -0.15, 16.507]]}, "run_times": ["melt and quench of 2 cells with the learned potential PET-MAD, 64 runs (163 atoms): 2,871 to 4,697 s each on 4 vCPUs (AMD EPYC).", "r²SCAN relaxation in VASP, 126 runs (163 atoms): 988 to 4,144 s each on 16 vCPUs (AMD EPYC, Intel Xeon).", "HSE06 single point in VASP, 4 runs (163 atoms): 1,244 to 1,640 s each on 16 vCPUs (AMD EPYC, Intel Xeon)."]}